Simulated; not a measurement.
{"material": "5 layers of BN, stacked as Ab Bc Cb Ba Ab", "series": ["5 layers of BN: the stacking changes"], "method": "Plane-wave PAW DFT in VASP, with static nuclei and a dipole correction, for a free-standing stack. It's relaxed in r²SCAN+rVV10 at 550 eV and 15×15 k-points, and again in each of rev-vdW-DF2, optB86b-vdW and LDA, on that method's own lattice. The lattice is the lone layer's. HSE06-D3(BJ) gives single points on the r²SCAN+rVV10 structures, at 450 eV and 12×12 k-points. Levels are generalised Kohn–Sham ones, on the mesh and the lines of symmetry, or for HSE06 on its mesh and at the main method's edges and valleys. Spin–orbit coupling is left out unless it's named, and starts with spin were tried in r²SCAN+rVV10. Each layer's type of structure is assumed, and it may never have been made in that form. The stacking is chosen, and keeps its threefold symmetry. It needn't be the lowest. The FFT grids are set by hand, so that compared runs share them, and VASP warns wherever one is under its accurate size.", "definitions": "A stacking's letters are its planes' sites from the bottom, with capitals for the anions and a space between layers. Two layers are parallel if the sites run the same way from the first plane of each to its second. The binding energy is against the layers alone on the same lattice, per area of one interface, and a spacing is between the facing planes of atoms. The potential's step is the electrostatic potential in the vacuum above less that below, and so is positive where the dipole points up. An electron's vacuum level is that much higher below than above. The polarisation is the dipole per area, which is ε₀ times the step. The moved electrons are those that cross the middle of a gap as the layers are put together.", "known_errors": ["Against measurements, r²SCAN+rVV10's mean absolute error, as a share of their mean, is 16% for the steps of BN's and four dichalcogenides' parallel stacks of 2 to 6 layers (chiefly Wang et al., arXiv:2108.07659, and Cao et al., arXiv:2407.20303; 14 values, mostly too low; 18% in changes between like cases, with 13 of 16 the right way; mark met); 0.3% for hexagonal layers' lattice constants, against their bulk crystals' (11 values, mostly too high; 2.2% in changes between like cases, with 53 of 53 the right way; mark met); 1.6% for the distances between layers' middles, against their bulk crystals' (13 values, mostly too high; 3.4% in changes between like cases, with 67 of 67 the right way; mark met). The marks are our own, and were set beforehand.", "r²SCAN+rVV10's steps are 10% off measured ones in bilayers and 20% in thicker stacks, for BN and dichalcogenides. It puts MoS₂'s above those of WS₂, MoSe₂ and WSe₂, where the one study of all four puts it lowest.", "The LDA has no long-range dispersion. Its binding energies in an early sample of bilayers differ from r²SCAN+rVV10's by 34% (144 cases, mostly below, and 50% at worst).", "Band edges and gaps weren't checked against measurements. These methods' gaps, HSE06's included, are usually under a free layer's quasiparticle gap."], "layers": [{"layer": "BN", "structure": "a flat honeycomb", "r²SCAN+rVV10": {"own_lattice_constant_A": 2.498, "strain_percent": 0.0, "size_of_its_own_step_V": 0.0}}], "each_layer_against_the_one_below": ["parallel", "antiparallel", "parallel", "antiparallel"], "lattice_constant_A": {"r²SCAN+rVV10": 2.498, "rev-vdW-DF2": 2.509, "optB86b-vdW": 2.51, "LDA": 2.489}, "binding_energy_meV_per_A2": {"r²SCAN+rVV10": 21.43, "LDA": 10.14}, "spacings_from_the_bottom_A": {"r²SCAN+rVV10": [3.278, 3.272, 3.262, 3.288], "rev-vdW-DF2": [3.273, 3.275, 3.259, 3.288], "optB86b-vdW": [3.259, 3.263, 3.248, 3.275], "LDA": [3.229, 3.254, 3.229, 3.254]}, "potential's_step_mV": {"r²SCAN+rVV10": 245.4, "rev-vdW-DF2": 281.3, "optB86b-vdW": 291.0, "LDA": 299.9, "HSE06-D3(BJ)": 232.5}, "methods_agree_on_its_sign": "yes", "polarisation_pC_per_m": {"r²SCAN+rVV10": 2.173, "rev-vdW-DF2": 2.491, "optB86b-vdW": 2.577, "LDA": 2.655, "HSE06-D3(BJ)": 2.059}, "rise_of_the_mean_potential_at_the_atoms_from_each_layer_to_the_next_mV": {"r²SCAN+rVV10": [142.4, 6.4, 118.8, -22.4], "rev-vdW-DF2": [161.0, 8.1, 134.9, -24.2], "rev-vdW-DF2 with spin–orbit coupling": [161.0, 8.1, 134.8, -24.2], "optB86b-vdW": [161.3, 8.0, 139.6, -19.2], "LDA": [160.9, 7.0, 143.1, -12.8], "HSE06": [132.3, 5.2, 113.5, -18.9]}, "electrons_moved_up_across_each_gap_1e12_per_cm2": {"r²SCAN+rVV10": [-3.29, 0.01, -3.24, 0.17]}, "gap_eV": {"r²SCAN+rVV10": 4.66, "rev-vdW-DF2": 4.009, "rev-vdW-DF2 with spin–orbit coupling": 4.009, "optB86b-vdW": 4.017, "LDA": 3.869, "HSE06": 5.4}, "valence_and_conduction_edges_against_the_vacuum_above_eV": {"r²SCAN+rVV10": [-5.848, -1.188], "rev-vdW-DF2": [-5.757, -1.748], "rev-vdW-DF2 with spin–orbit coupling": [-5.757, -1.748], "optB86b-vdW": [-5.717, -1.7], "LDA": [-5.837, -1.967], "HSE06": [-6.391, -0.991]}, "their_places": {"r²SCAN+rVV10": ["K, with 100%, 0%, 0%, 0% and 0% on the layers from the bottom", "M, with 3%, 12%, 28%, 38% and 20% on the layers from the bottom"], "rev-vdW-DF2 with spin–orbit coupling": ["K, with 100%, 0%, 0%, 0% and 0% on the layers from the bottom", "M, with 2%, 9%, 26%, 40% and 23% on the layers from the bottom"], "HSE06": ["K, with 100%, 0%, 0%, 0% and 0% on the layers from the bottom", "M, with 3%, 12%, 28%, 36% and 21% on the layers from the bottom"]}, "r²SCAN+rVV10_structure": {"cell_A": [[2.1632, -1.2489, 0.0], [2.1632, 1.2489, 0.0], [0.0, 0.0, 27.0]], "fractional_positions": {"N": "0.0000 0.0000 0.2575; 0.3333 0.3333 0.3789; 0.6667 0.6667 0.5001; 0.3333 0.3333 0.6209; 0.0000 0.0000 0.7427", "B": "0.3333 0.3333 0.2575; 0.6667 0.6667 0.3789; 0.3333 0.3333 0.5001; 0.0000 0.0000 0.6209; 0.3333 0.3333 0.7426"}}, "run_times": ["r²SCAN+rVV10 relaxation in VASP, 3 runs (2 atoms): 38 to 86 s each on 8 vCPUs (AMD EPYC).", "r²SCAN+rVV10 relaxation in VASP (10 atoms): 529 s on 16 vCPUs (AMD EPYC).", "r²SCAN+rVV10 single point and bands in VASP (10 atoms): 168 s on 32 vCPUs (Intel Xeon).", "rev-vdW-DF2 relaxation in VASP, 3 runs (2 to 10 atoms): 40 to 443 s each on 8 vCPUs (AMD EPYC, Intel Xeon).", "rev-vdW-DF2 single point and bands in VASP (10 atoms): 194 s on 16 vCPUs (AMD EPYC).", "rev-vdW-DF2 single point and bands with spin–orbit coupling in VASP (10 atoms): 454 s on 32 vCPUs (Intel Xeon).", "optB86b-vdW relaxation in VASP, 3 runs (2 to 10 atoms): 53 to 475 s each on 8 vCPUs (AMD EPYC, Intel Xeon).", "optB86b-vdW single point and bands in VASP (10 atoms): 117 s on 16 vCPUs (AMD EPYC).", "LDA relaxation in VASP, 3 runs (2 to 10 atoms): 17 to 273 s each on 8 vCPUs (AMD EPYC, Intel Xeon).", "LDA single point and bands in VASP (10 atoms): 130 s on 16 vCPUs (AMD EPYC).", "r²SCAN+rVV10 single points with spin in VASP (10 atoms): 725 s on 16 vCPUs (AMD EPYC).", "r²SCAN+rVV10 single points of the layers, together and alone, in VASP (10 atoms): 389 s on 16 vCPUs (AMD EPYC).", "HSE06-D3(BJ) single point in VASP (10 atoms): 711 s on 32 vCPUs (AMD EPYC)."]}